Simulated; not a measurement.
{"formula": "HfSn2F8", "space_group": "C2/m", "property": "infrared spectrum", "method": {"name": "r²SCAN+rVV10, from the harmonic vibrations at Γ and the Born charges, with the response to a field in r²SCAN", "program": "dft", "known_error": "In our tests of r²SCAN on 200 measured infrared and Raman lines of 41 crystals, half of the frequencies were within 1.6% and nine in ten within 7%, soft ones worst, but no intensity was compared with a measurement."}, "notes": ["By symmetry, the optical modes are 9Ag + 6Bg, seen in Raman spectra alone; and 6Au + 9Bu, seen in infrared spectra alone.", "Only a few kinds of bond are examined in naming a mode's motion, so it may also stretch others.", "The lines are at their harmonic, transverse frequencies. Stability away from Γ wasn't calculated. Intensities are areas, averaged over directions and for a mole of the formula as it's written. A relative one has the largest as 100, and is null where symmetry forbids the line. Brackets give the direction of the field that is absorbed. Only the main shares of the kinetic energy are given.", "The values leave out spin–orbit coupling.", "The remaining notes are on the crystal's structure and ground state.", "The gap of a halide in r²SCAN+rVV10 is typically 25 to 35% too narrow, by our tests."], "caution": "Some of these results are doubtful; see the notes after them.", "values": {"infrared_active_lines": 15, "strongest_line_cm-1": 418, "its_intensity_km_per_mol": 969, "total_intensity_km_per_mol": 4481, "highest_polar_longitudinal_frequency_cm-1": 572, "lines": [{"frequency_cm-1": 23, "symmetry": "Bg", "relative_intensity": null, "raman_active": true, "kinetic_energy": "F 100%"}, {"frequency_cm-1": 83, "symmetry": "Bg", "relative_intensity": null, "raman_active": true, "kinetic_energy": "F 54%, Sn 46%"}, {"frequency_cm-1": 86, "symmetry": "Au (∥ b)", "relative_intensity": 2, "raman_active": false, "kinetic_energy": "F 72%, Sn 16%"}, {"frequency_cm-1": 87, "symmetry": "Bu (⊥ b)", "relative_intensity": 6, "raman_active": false, "kinetic_energy": "Sn 46%, Hf 31%, F 24%"}, {"frequency_cm-1": 90, "symmetry": "Ag", "relative_intensity": null, "raman_active": true, "kinetic_energy": "Sn 70%, F 30%"}, {"frequency_cm-1": 107, "symmetry": "Au (∥ b)", "relative_intensity": 24, "raman_active": false, "kinetic_energy": "F 88%"}, {"frequency_cm-1": 110, "symmetry": "Bu (⊥ b)", "relative_intensity": 3, "raman_active": false, "kinetic_energy": "F 38%, Sn 32%, Hf 30%"}, {"frequency_cm-1": 119, "symmetry": "Bg", "relative_intensity": null, "raman_active": true, "kinetic_energy": "F 55%, Sn 45%"}, {"frequency_cm-1": 131, "symmetry": "Au (∥ b)", "relative_intensity": 54, "raman_active": false, "kinetic_energy": "F 75%, Sn 23%", "motion": "stretches Sn–F"}, {"frequency_cm-1": 135, "symmetry": "Ag", "relative_intensity": null, "raman_active": true, "kinetic_energy": "F 60%, Sn 40%"}, {"frequency_cm-1": 144, "symmetry": "Bu (⊥ b)", "relative_intensity": 43, "raman_active": false, "kinetic_energy": "F 84%"}, {"frequency_cm-1": 163, "symmetry": "Au (∥ b)", "relative_intensity": 0, "raman_active": false, "kinetic_energy": "F 72%, Hf 25%"}, {"frequency_cm-1": 165, "symmetry": "Ag", "relative_intensity": null, "raman_active": true, "kinetic_energy": "Sn 74%, F 26%"}, {"frequency_cm-1": 167, "symmetry": "Bg", "relative_intensity": null, "raman_active": true, "kinetic_energy": "F 93%"}, {"frequency_cm-1": 184, "symmetry": "Bu (⊥ b)", "relative_intensity": 23, "raman_active": false, "kinetic_energy": "F 70%, Hf 25%"}, {"frequency_cm-1": 207, "symmetry": "Bu (⊥ b)", "relative_intensity": 10, "raman_active": false, "kinetic_energy": "F 83%, Hf 16%"}, {"frequency_cm-1": 225, "symmetry": "Au (∥ b)", "relative_intensity": 2, "raman_active": false, "kinetic_energy": "F 85%"}, {"frequency_cm-1": 231, "symmetry": "Bg", "relative_intensity": null, "raman_active": true, "kinetic_energy": "F 98%"}, {"frequency_cm-1": 238, "symmetry": "Ag", "relative_intensity": null, "raman_active": true, "kinetic_energy": "F 98%"}, {"frequency_cm-1": 245, "symmetry": "Ag", "relative_intensity": null, "raman_active": true, "kinetic_energy": "F 95%"}, {"frequency_cm-1": 282, "symmetry": "Bu (⊥ b)", "relative_intensity": 8, "raman_active": false, "kinetic_energy": "F 91%", "motion": "stretches Sn–F"}, {"frequency_cm-1": 302, "symmetry": "Ag", "relative_intensity": null, "raman_active": true, "kinetic_energy": "F 99%", "motion": "stretches Sn–F"}, {"frequency_cm-1": 366, "symmetry": "Bu (⊥ b)", "relative_intensity": 23, "raman_active": false, "kinetic_energy": "F 84%", "motion": "stretches Sn–F"}, {"frequency_cm-1": 403, "symmetry": "Ag", "relative_intensity": null, "raman_active": true, "kinetic_energy": "F 93%", "motion": "stretches Sn–F"}, {"frequency_cm-1": 418, "symmetry": "Au (∥ b)", "relative_intensity": 100, "raman_active": false, "kinetic_energy": "F 82%, Hf 17%", "motion": "stretches Hf–F"}, {"frequency_cm-1": 433, "symmetry": "Bu (⊥ b)", "relative_intensity": 80, "raman_active": false, "kinetic_energy": "F 85%", "motion": "stretches Hf–F"}, {"frequency_cm-1": 440, "symmetry": "Bg", "relative_intensity": null, "raman_active": true, "kinetic_energy": "F 100%", "motion": "stretches Hf–F"}, {"frequency_cm-1": 465, "symmetry": "Ag", "relative_intensity": null, "raman_active": true, "kinetic_energy": "F 100%", "motion": "stretches Hf–F and Sn–F"}, {"frequency_cm-1": 466, "symmetry": "Bu (⊥ b)", "relative_intensity": 85, "raman_active": false, "kinetic_energy": "F 88%", "motion": "stretches Hf–F and Sn–F"}, {"frequency_cm-1": 600, "symmetry": "Ag", "relative_intensity": null, "raman_active": true, "kinetic_energy": "F 100%", "motion": "stretches Hf–F and Sn–F"}]}, "structure": {"cell": {"a": 9.391, "b": 7.44, "c": 5.437, "beta": 105.53}, "sites": [["Hf", "2a", 0, 0, 0], ["Sn", "4i", 0.3624, 0, 0.6987], ["F", "4i", 0.1253, 0, 0.7538], ["F", "4i", 0.3922, 0, 0.0929], ["F", "8j", 0.126, 0.1922, 0.2092]], "relaxed_in": "r²SCAN+rVV10", "starting_structure": "a calculated one from the Alexandria database"}, "ground_state": {"method": "r²SCAN+rVV10", "program": "dft", "energy_above_hull_meV_per_atom": 45, "magnetic_order": "none"}, "notes_on_the_results": {"notes": ["The second strongest line, at 466 cm⁻¹, is 85% as strong as the strongest, so a small error could make them change places.", "The Born charges, as means over directions and each element's atoms, are 5.13 for Hf, 3.02 for Sn and −1.40 for F. A line's dipole needn't follow from the mean Born charges, since their principal values run from −3.12 to −0.48 for F.", "The lowest vibration at Γ, at 23 cm⁻¹, is too near zero to tell whether the crystal would distort."]}, "run_times": {"this_property": ["r²SCAN+rVV10 finite-difference Γ-point phonons with their ground state (11 atoms, 48 k-points): 37 s on 16 vCPUs (AMD EPYC).", "r²SCAN DFPT permittivity and Born charges with their ground state (11 atoms, 48 k-points, further k-points of its own for the field's response): 12 s on 16 vCPUs (AMD EPYC).", "Together these used 13 vCPU-minutes."]}}